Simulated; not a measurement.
{"formula": "BaSrEuBiO6", "space_group": "P-1", "property": "Mössbauer parameters", "of": {"nucleus": "151Eu"}, "method": {"name": "r²SCAN", "program": "dft", "known_error": "In our tests its isomer shifts missed 26 measured ones by 1.3 mm/s on average, of a range of 14."}, "notes": ["The parameters are for atoms at rest. Velocities are for the γ ray of 21.54 keV. The coupling is eQVzz, for the ground level's tabulated quadrupole moment Q of +903 mb (Stone, IAEA, INDC(NDS)-0833, 2021). A site's number counts its element's sites in the structure's order.", "The isomer shift is against EuF₃, from the density at the nucleus by a straight line that is fitted to the measured shifts of 26 sites. It spreads the shifts of Eu(II) about half as widely again as they are measured. For Eu(III) it has held only in oxides and a fluoride. Beside Cl and Br, r²SCAN left that ion partly divalent, and its shift 4 mm/s too low. We haven't compared this nucleus's calculated couplings with measured ones.", "Spin–orbit coupling is left out, which can move the gradients at and beside Eu and Bi. In our tests it moved some heavy elements' by next to nothing, and Bi's in Bi₂Se₃ by over half.", "The gradients are those of the magnetic state, whose order, uneven filling of the orbitals or slight distortion can give a site a gradient or an asymmetry that the structure's symmetry forbids.", "The remaining notes are on the crystal's structure and ground state.", "r²SCAN puts Eu's filled 4f levels too high, which narrows the gap of a compound of divalent Eu or closes it, and its volume can be 5% too small. It also binds trivalent Eu too weakly, by about 0.6 eV for each Eu atom beyond its usual error, in our test against measurement.", "Beside the open 4f shell of trivalent Ce, Eu or Yb, the gap in r²SCAN usually opens at the 4f levels, and was 4 to 8 times too narrow in our tests on five oxides.", "r²SCAN can choose the wrong magnetic order, or give one to a crystal that really has none."], "caution": "The crystal's structure or ground state is in some doubt; see the notes after the results.", "structure": {"cell": {"a": 6.065, "b": 6.079, "c": 8.562, "alpha": 90.18, "beta": 90.37, "gamma": 89.91}, "sites": [["Ba", "2i", 0.0058, 0.5247, 0.7495], ["Sr", "2i", 0.4912, 0.0334, 0.7514], ["Eu", "1a", 0, 0, 0], ["Eu", "1h", 0.5, 0.5, 0.5], ["Bi", "1b", 0, 0, 0.5], ["Bi", "1e", 0.5, 0.5, 0], ["O", "2i", 0.0882, 0.0047, 0.2611], ["O", "2i", 0.2106, 0.2695, 0.5393], ["O", "2i", 0.2274, 0.2911, 0.9686], ["O", "2i", 0.272, 0.7931, 0.5481], ["O", "2i", 0.302, 0.7795, 0.9508], ["O", "2i", 0.4323, 0.5417, 0.2394]], "relaxed_in": "r²SCAN", "starting_structure": "a calculated one from the Materials Project"}, "values": {"sites": {"Eu1": {"isomer_shift_mm_per_s": 2.5, "quadrupole_coupling_mm_per_s": null}, "Eu2": {"isomer_shift_mm_per_s": 2.6, "quadrupole_coupling_mm_per_s": null}}, "mean_isomer_shift_mm_per_s": 2.6}, "ground_state": {"method": "r²SCAN", "program": "dft", "energy_above_hull_meV_per_atom": 12, "magnetic_order": "ferromagnetic"}, "notes_on_the_results": {"notes": ["At Eu1 the calculation gives a quadrupole coupling eQVzz of +5.66 mm/s, from Vzz = +4.50 at 58° to its shortest bond (to O) and η = 0.85, with Vzz in 10²¹ V/m².", "At Eu2 the calculation gives a quadrupole coupling eQVzz of +5.63 mm/s, from Vzz = +4.48 at 46° to its shortest bond (to O) and η = 0.65, with Vzz in 10²¹ V/m².", "No quadrupole coupling is given as a value, since the f shell isn't half full, and this calculation can't be relied on for which of its orbitals are filled.", "No hyperfine field is given, since in our tests at Eu and Gd its contact part was 3 to 8 times the whole measured field.", "The remaining notes are on the crystal's structure and ground state.", "Its Eu has a moment of about 6 μB, which marks it as trivalent, or nearly so. The real trivalent ion has no moment in its ground state, since its orbital moment, which is left out here, cancels its spin. r²SCAN also puts its one empty majority-spin 4f level at or just above the Fermi level, which closes any real gap or makes it far too narrow."]}, "run_times": {"this_property": ["r²SCAN single point with electric field gradients (20 atoms, 120 k-points, spin-polarised): 11 min on 16 vCPUs (Intel Xeon)."]}}